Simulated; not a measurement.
{"formula": "Ti2C", "space_group": "Fd-3m", "property": "dilute substitutional solute", "of": {"solute": "Au"}, "method": {"name": "r²SCAN supercell, relaxed in a fixed cell and corrected for its strain", "program": "dft", "known_error": "In pure non-magnetic metals, plain r²SCAN missed 22 measured heats of solution by 0.13 eV on average and up to 0.5, 32 changes of volume by 0.6 Å³ and up to 3.8, with transition metals' the worst, and 18 bindings with a vacancy by 0.07 eV and up to 0.2, and all three heats at saturation were 0.3 to 0.7 eV too high; no compound was checked."}, "notes": ["One atom of Au took the place of one of Ti or C in a supercell of 72 atoms that repeats every 10.6 Å, and the atoms were relaxed in the fixed cell. Each of two unlike sites was calculated."], "caution": "Some of these results are doubtful; see the notes after them.", "structure": {"origin_choice": 2, "cell": {"a": 8.621}, "sites": [["Ti", "32e", 0.2437, 0.2437, 0.2437], ["C", "16c", 0, 0, 0]], "relaxed_in": "r²SCAN", "starting_structure": "a calculated one from the Materials Project"}, "values": {"replaces": "Ti", "heat_of_solution_from_its_element_eV": 2.61, "chemical_potential_of_the_replaced_atom_for_that_heat_from_its_element_eV": 0.0, "heat_of_solution_at_saturation_eV": 4.16, "change_of_volume_Å3_per_solute_atom": -0.7, "strongest_binding_with_a_neighbouring_vacancy_that_is_not_rare_at_that_chemical_potential_eV": 1.63, "that_vacancy_is_of": "C"}, "ground_state": {"method": "r²SCAN", "program": "dft", "energy_above_hull_meV_per_atom": 5, "magnetic_order": "none"}, "notes_on_the_results": {"notes": ["Its heat of solution on Ti is 2.61 eV, counted from fcc Au (space group Fm-3m). That is for the growth of the host that favours the solute most, with a chemical potential, counted from the element at 0 K, of 0.00 eV for Ti, in equilibrium with elemental Ti. The heat would be 3.72 eV on C, in the growth that favours each. At saturation the heat on Ti is 4.16 eV, with chemical potentials, counted from the elements at 0 K, of −1.55 eV for Au and 0.00 eV for Ti, in equilibrium with elemental Ti and solid Ti₃Au from the Materials Project. The higher the heat at saturation, the less dissolves.", "With the Au on Ti, relaxing moves the nearest atoms: 3 C by 0.10 Å outwards. The Au ends 0.47 Å off the site, and as nearest neighbours has 3 C at 2.50 Å and 3 Ti at 2.82 Å. By the cell's stress and the host's bulk modulus, each atom of Au would shrink the crystal by 0.7 Å³, or 5% of a mean atom's volume. This state has no moments, and no run started with one on the solute.", "On C the Au would change the volume by +13.2 Å³, ends 0.63 Å off the site, and has 6 Ti at 2.37 to 2.71 Å and 1 C at 2.63 Å.", "Its binding energy with a vacancy of C at 2.10 Å is 1.63 eV, so they attract. There the Au, which is on Ti, moves 0.20 Å away from the empty site. With other neighbours it is 0.51 eV for Ti at 2.89 Å, 0.43 eV for Ti at 3.05 Å and 0.16 eV for Ti at 3.20 Å. Each is counted from the solute and the vacancy in cells of their own, with every cell corrected for its strain. A lone vacancy takes 1.00 eV on C and 5.01 eV on Ti, in the growth for which the heat of solution is given. A kind that takes over 0.3 eV more than the cheapest is rare, and its binding doesn't count.", "A vacancy of C at 2.10 Å gains 1.63 eV beside the Au, and alone takes only 1.00 eV in the growth for which the heat of solution is given. So by these energies the Au would make its own vacancy, and dissolve more cheaply than the heat of solution says, which is for the lone atom.", "No site between the atoms was calculated. Each cell was relaxed again after the Au, or a lone vacancy's neighbour, had been pushed 0.3 Å off its place, so that no symmetry could hold it. That lowered the cell's energy by 0.17 eV for the lone Au on C, and the results above are for that form. A lower form may still have been missed. Zero-point motion and the entropy of vibrations are left out."]}, "run_times": {"this_property": ["Choice of a supercell: 3 s on 16 vCPUs (AMD EPYC).", "r²SCAN single point, 3 runs (12 atoms, 1,080 k-points): 50 to 64 s each on 4 vCPUs (AMD EPYC), summing to 2.7 min.", "r²SCAN single point, 18 runs: from 2.3 min (72 atoms, 3×3×3 k-mesh, spin-polarised) to 22 min (71 atoms, 180 k-points, spin-polarised) on 16 vCPUs, summing to 2.0 h.", "r²SCAN relaxation in a fixed cell, 27 runs (3×3×3 k-mesh): from 44 s (72 atoms, 4 steps) to 12 min (72 atoms, spin-polarised, 8 steps) on 16 vCPUs (AMD EPYC), summing to 65 min.", "Together these used 49 vCPU-hours.", "Its runs, timed or not, include those on the perfect crystal, but not any shared ones behind its elements' energies and its competing phases."]}}